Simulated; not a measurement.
{"formula": "Zr6Ni16Ga7", "space_group": "Fm-3m", "property": "relaxed structure and formation energy", "method": {"name": "r²SCAN", "program": "dft", "known_error": "On alloys and other crystals with few anions or none in our tests, it missed measured formation enthalpies by 0.05 eV per atom and volumes by 1.5% on average. Its competing phases and elements may have used any of our builds. Put on one zero, their energies agreed within 0.13 meV per atom in nine of ten, but about one magnetic run in fifty ended in another state."}, "notes": ["A learned potential took the relaxation's first steps, and DFT finished it. No distortion of lower symmetry was looked for, except any that an order of spins or orbitals brings, so the crystal may be unstable against one.", "The hull is built from a list of measured and predicted phases of these elements, in the same method. Most of those were relaxed by a learned potential and then loosely by DFT, which in a few left the potential's cell as it was.", "In our tests the cohesive energies of 22 transition metals missed by 0.4 eV per atom on average, and a compound carries its elements' errors in proportion.", "The states at the Fermi level are averaged over about 0.1 eV.", "A label such as Ni1 counts that element's sites, in the structure's order.", "The formation energy is relative to ω-Zr (lower in r²SCAN than its usual form), ferromagnetic fcc Ni and α-Ga.", "Our list of phases has no other structure of this formula, so none was compared."], "values": {"formation_energy_eV_per_atom": -0.557, "energy_above_hull_meV_per_atom": 0, "cohesive_energy_eV_per_atom": 4.99, "band_gap_eV": 0.0, "states_at_fermi_level_per_eV_per_atom": 0.75, "unenhanced_sommerfeld_coefficient_mJ_per_K2_per_mol_of_atoms": 1.78, "density_g_per_cm3": 8.4, "volume_Å3_per_atom": 13.46, "magnetic_order": "none", "dimensions_of_bonding": 3, "is_polar": false, "nearest_neighbours_Å": {"Ni–Ga": 2.37, "Zr–Ni": 2.8}, "neighbours": {"Zr": "8 Ni (4 at 2.80 and 4 at 2.82 Å), 4 Ga at 2.94 Å and 4 Zr at 3.43 Å [1 more Ga at 3.38 Å]", "Ni1": "4 Ga (1 at 2.42 and 3 at 2.54 Å), 6 Ni (3 at 2.56 and 3 at 2.80 Å) and 3 Zr at 2.80 Å", "Ni2": "3 Ga at 2.37 Å, 6 Ni (3 at 2.56 and 3 at 2.64 Å) and 3 Zr at 2.82 Å [icosahedron]", "Ga1": "8 Ni at 2.42 Å [cube]", "Ga2": "8 Ni (4 at 2.37 and 4 at 2.54 Å) and 4 Zr at 2.94 Å [icosahedron]"}, "lowest_mixture_of_other_formulas": [{"formula": "Ni2ZrGa", "space_group": "P6_3/mmc", "share_of_atoms": 0.793, "formation_energy_eV_per_atom": -0.606, "structure_is_from": "OQMD"}, {"formula": "Ni3Ga", "space_group": "Pm-3m", "share_of_atoms": 0.172, "formation_energy_eV_per_atom": -0.278, "structure_is_from": "the Materials Project"}, {"formula": "ZrNi3", "space_group": "P6_3/mmc", "share_of_atoms": 0.035, "formation_energy_eV_per_atom": -0.441, "structure_is_from": "the Materials Project"}], "energy_above_that_mixture_meV_per_atom": -13}, "structure": {"cell": {"a": 11.601}, "sites": [["Zr", "24e", 0.291, 0, 0], ["Ni", "32f", 0.1206, 0.1206, 0.1206], ["Ni", "32f", 0.3306, 0.3306, 0.3306], ["Ga", "4a", 0, 0, 0], ["Ga", "24d", 0, 0.25, 0.25]], "relaxed_in": "r²SCAN", "before_relaxation": {"source": "a guess, made by putting other elements into another crystal's structure, and relaxing or resizing it with learned potentials", "space_group": "Fm-3m", "cell": {"a": 11.597}, "sites": [["Zr", "24e", 0.2893, 0, 0], ["Ni", "32f", 0.1207, 0.1207, 0.1207], ["Ni", "32f", 0.3302, 0.3302, 0.3302], ["Ga", "4a", 0, 0, 0], ["Ga", "24d", 0, 0.25, 0.25]]}}, "notes_on_the_results": {"notes": ["The Ni₂ZrGa in the mixture lies 66 meV per atom below a measured form, which is in space group Fm-3m (COD 1522464).", "The relaxed crystal is itself among the listed phases, one built by analogy with a form of Zr₆Ni₁₆Al₇.", "No lower state came from starting with parallel or opposed spins."]}, "run_times": {"relaxation_and_ground_state": ["The learned potential PET-OMat, first guess at the structure, which DFT may not use (29 atoms): 8 s on 4 vCPUs (AMD EPYC).", "r²SCAN single point, 4 runs (29 atoms): from 17 s (5×5×5 k-mesh, light settings) to 38 s (6×6×6 k-mesh) on 4 vCPUs (Intel Xeon), summing to 1.9 min.", "r²SCAN single point, 18 runs (spin-polarised, light settings): from 12 s to 88 s (both of those: 29 atoms, 5×5×5 k-mesh) on 16 vCPUs (Intel Xeon), summing to 10 min.", "r²SCAN relaxation (29 atoms, 5×5×5 k-mesh, 5 steps): 18 s on 16 vCPUs (Intel Xeon).", "r²SCAN single point with band energies (29 atoms, 5×5×5 k-mesh, bands at 29 k-points): 20 s on 16 vCPUs (Intel Xeon).", "Together these used 3.0 vCPU-hours."]}}